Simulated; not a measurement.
{"material": "amorphous Si₆₀Mg₄₀ oxynitride with 51% N", "nominal_atomic_percent": {"Mg": 17.58, "N": 28.58, "O": 27.46, "Si": 26.37}, "how_its_cells_were_made": "The learned potential PET-MAD-S 1.6 cooled 6 melts of about 99 atoms (starting temperature 3700 to 4200 K) at 81 to 91 K/ps, with its pressure corrected to DFT's, to 45% of their starting temperature, and then to 300 K in a few ps. VASP, in r²SCAN+rVV10 without spin, then relaxed each glass's atoms and volume at 0 K. Springs kept the hot anions from pairing. So fast a quench leaves more disorder than a real glass has, and the composition may really crystallise or unmix.", "cell": "Number 2 of 6. One cell's values scatter about the glass's.", "atoms_in_the_cell": {"Mg": 17, "N": 28, "O": 27, "Si": 26}, "structure": {"method": "A learned potential's quench, last relaxed in r²SCAN+rVV10 by our DFT code.", "cubic_cell_side_angstrom": 10.445, "positions_angstrom": {"Mg": [[2.86, 7.04, 8.27], [6.81, 3.24, 1.17], [5.08, 8.52, 9.38], [2.65, 6.81, 5.41], [4.72, 7.95, 3.27], [1.07, 4.58, 5.65], [7.31, 8.16, 1.86], [6.65, 0.3, 6.95], [1.27, 2.16, 4.31], [9.43, 4.67, 8.26], [8.64, 3.11, 5.59], [3.84, 1.3, 5.36], [2.08, 4.16, 2.23], [6.88, 5.77, 3.92], [6.71, 6.61, 6.96], [4.87, 3.6, 4.24], [9.2, 1.84, 9.3]], "N": [[2.57, 5.46, 6.93], [2.01, 2.76, 6.26], [3.68, 5.64, 1.79], [8.18, 1.15, 3.79], [8.84, 5.7, 3.71], [0.28, 2.77, 8.4], [6.31, 5.12, 0.41], [1.47, 10.27, 0.17], [0.41, 1.06, 2.64], [0.63, 3.93, 3.77], [7.88, 3.54, 9.35], [7.42, 1.06, 1.43], [5.38, 1.71, 3.56], [7.42, 8.76, 10.39], [1.54, 0.32, 7.6], [5.94, 9.59, 2.67], [7.93, 6.29, 8.73], [10.06, 1.57, 5.8], [7.41, 0.79, 8.97], [1.98, 10.44, 4.79], [4.69, 7.39, 5.1], [8.21, 9.87, 6.15], [1.73, 7.25, 0.35], [4.5, 3.34, 6.2], [4.64, 2.72, 0.93], [7.06, 2.53, 6.87], [3.67, 8.48, 1.36], [1.6, 2.79, 0.58]], "O": [[4.88, 10.25, 6.12], [3.13, 8.99, 8.98], [9.73, 1.37, 0.59], [8.86, 3.29, 2.2], [4.19, 6.76, 9.71], [0.71, 6.51, 5.06], [2.97, 3.6, 8.9], [5.33, 2.58, 8.85], [0.35, 8.74, 6.41], [9.21, 8.55, 8.35], [5.92, 4.39, 2.88], [0.63, 5.08, 9.58], [1.26, 8.88, 2.51], [5.55, 8.2, 7.51], [2.88, 8.51, 6.54], [0.23, 5.29, 1.64], [3.37, 1.14, 9.35], [9.88, 9.64, 4.16], [5.37, 10.24, 0.09], [5.93, 4.94, 7.98], [8.65, 7.24, 6.02], [3.55, 0.5, 2.0], [3.14, 2.82, 3.33], [9.58, 4.81, 6.26], [6.07, 6.83, 2.43], [9.54, 7.17, 0.21], [6.69, 4.89, 5.6]], "Si": [[4.18, 1.98, 2.36], [2.35, 10.38, 9.09], [6.95, 5.04, 9.36], [9.2, 8.67, 6.72], [0.81, 1.84, 7.03], [0.39, 6.23, 0.35], [1.93, 8.85, 1.04], [0.86, 10.07, 3.54], [6.65, 0.71, 3.02], [9.03, 1.58, 2.19], [4.61, 8.63, 6.22], [4.67, 9.86, 1.54], [6.9, 2.37, 8.57], [9.07, 0.35, 5.06], [3.4, 6.85, 0.67], [6.01, 3.88, 6.69], [1.67, 9.66, 6.29], [7.06, 0.01, 10.44], [4.06, 2.5, 9.84], [1.34, 3.5, 9.53], [3.1, 3.87, 7.01], [0.9, 1.28, 0.98], [5.39, 5.44, 1.72], [9.59, 6.14, 5.17], [9.82, 4.54, 2.9], [8.45, 7.71, 9.51]]}}, "density": {"method": "The volume that VASP's r²SCAN+rVV10 gave after the learned potential's quench.", "known_error": "It was 4% from the measured density (root mean square) in 45 oxide glasses and dense films.", "g_per_cm3": 2.87}, "thermal_conductivity": {"method": "Calculated by the harmonic theory of Allen and Feldman, in r²SCAN+rVV10 without spin, by our plane-wave PAW DFT code. That relaxed the cell's atoms again at its volume, to 0.003 eV/Å, and found its force constants by perturbation theory, at 500 eV and Γ. They were interpolated to 4×4×4 wavevectors, with the long-ranged forces of the Born charges. A mode's diffusivity sums its couplings to the others by the heat flux, and we gave that sum's delta function a Gaussian's standard deviation of 1.6 meV, which is four spacings of the lower half of the modes. The modes have Bose–Einstein statistics, and the structure is frozen at every temperature. Anharmonicity, the long free paths of sound waves, any electrons' heat and a film's interfaces are left out.", "known_error": "It usually reads low, and it failed its check on films. For about 55 bulk oxide glasses at room temperature, it gave a median 0.8 of the measured value, and 0.65 to 1.1 for eight in ten. About a quarter of those were measured as diffusivities, which we multiplied by our own heat capacities. For 19 oxide and nitride films the median was 0.8 too, but that range was 0.5 to 1.6, and it predicted the changes between one laboratory's films no better than assuming none. In–Zn and In–Ga–Zn oxides read 0.45 to 0.75, and no oxide of Hf or Zr could be checked. Other temperatures are nearly unchecked, and the cold values can be much lower still, as Si₃N₄'s was at 100 K.", "at_300_k_w_per_m_k": 1.23, "along_x_y_and_z_at_300_k_w_per_m_k": [1.13, 1.27, 1.3], "by_temperature_w_per_m_k": {"100 K": 0.518, "150 K": 0.79, "200 K": 0.987, "250 K": 1.13, "300 K": 1.23, "400 K": 1.37, "500 K": 1.45, "600 K": 1.5}}, "dielectric_response": {"method": "Perturbation theory in r²SCAN+rVV10 by our DFT code, on a shifted 2×2×2 mesh, with the ions' part from the harmonic modes at Γ. One soft mode can dominate that part in a cell.", "known_error": "These weren't themselves checked against measurements. In 356 oxide cells both constants were a median 2% above those of a method in VASP, whose static constant erred by about 25% against measured oxides. That one was 1.6 to 1.8 times too high for five of nine films with much La or Zr, and only 0.4 to 0.6 of the four highest measured constants, those of Nb₂O₅, SrTa₂O₆, LaLuO₃ and a bismuth borate.", "electronic_dielectric_constant": 3.33, "static_dielectric_constant": 8.95, "mean_born_charges_e": {"Mg": 2.04, "N": -2.26, "O": -1.95, "Si": 3.13}}, "run_times": ["r²SCAN+rVV10 relaxation, perturbation theory with a field and Allen–Feldman sums in our DFT code (98 atoms): 365 s on 16 vCPUs (AMD EPYC)."]}